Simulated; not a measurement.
{"formula": "AgAu2In2", "space_group": "Pmmn", "property": "orbital make-up of the electronic states", "method": {"name": "r²SCAN, with Löwdin's projections of the states", "program": "our DFT code", "known_error": "In our tests on 61 crystals, our DFT code and VASP agreed within 0.05 eV on a centre and 1 point on a share nine times in ten, but another choice of orbitals often changes a share by 10 to 60% of itself, and typically moves a centre by 0.1 eV, or by 0.3 for an early metal's d and 0.7 for a metal's p."}, "notes": ["Our DFT code projects the states on free atoms' orbitals, made orthogonal by Löwdin's method, and our own script averages over energy, so counts and shares are approximate.", "A shell's centre is the mean energy of the middle 80% of its filled states, over all its element's atoms, and its marks are the means around their 10% and 90% points. Its count includes its share of the bonds, so a formally empty shell has one too.", "Energies are from the Fermi level, and states are counted down to −12 eV, or −17 for In 5s and In 5p. A shell may have gaps between its marks, so its centre is a mean and needn't be a level. Weight in a distant band can pull a mark far out, and the centre too.", "Densities of states are of both spins, and are converged to about 5%, except beside narrow peaks and in dips. Those at the Fermi level are averaged over about 0.1 eV, so beside a steep edge they take in its tail.", "The rest of the states lies in shells that aren't named, such as most elements' outer s, or in no orbital, as between the atoms. Most metals' empty p shells aren't projected on, so their neighbours' counts and shares take in part of that weight.", "These states are calculated without spin–orbit coupling, which would split Au 5d and In 5p."], "structure": {"origin_choice": 2, "cell": {"a": 4.566, "b": 4.646, "c": 9.937}, "sites": [["Ag", "2a", 0.25, 0.25, 0.1768], ["Au", "2b", 0.25, 0.75, 0.3415], ["Au", "2b", 0.25, 0.75, 0.9968], ["In", "2a", 0.25, 0.25, 0.4901], ["In", "2a", 0.25, 0.25, 0.826]], "relaxed_in": "r²SCAN", "starting_structure": "a calculated one from the Alexandria database"}, "values": {"filled_shells": {"Ag 4d": {"electrons_per_atom": 9.8, "centre_eV": -4.59, "lower_mark_eV": -6.0, "upper_mark_eV": -3.4}, "Au 5d": {"electrons_per_atom": 9.6, "centre_eV": -4.94, "lower_mark_eV": -6.2, "upper_mark_eV": -3.4}, "In 5s": {"electrons_per_atom": 1.3, "centre_eV": -5.67, "lower_mark_eV": -8.7, "upper_mark_eV": -1.2}, "In 5p": {"electrons_per_atom": 2.2, "centre_eV": -3.51, "lower_mark_eV": -7.3, "upper_mark_eV": -0.5}}, "states_at_the_fermi_level_per_eV_per_atom": 0.3, "mean_states_per_eV_per_atom_in_ranges_from_the_fermi_level": {"−1.5 to 0 eV": 0.34, "−0.3 to 0 eV": 0.32, "0 to 0.3 eV": 0.31, "0 to 1.5 eV": 0.26}, "shares_at_the_fermi_level_percent": {"In 5p": 52, "In 5s": 14, "Au 5d": 10, "Ag 4d": 4, "the rest": 21}, "states_at_the_fermi_level_per_eV_per_atom_of_its_element": {"Ag 4d": 0.053, "Au 5d": 0.075, "In 5s": 0.1, "In 5p": 0.39}}, "ground_state": {"method": "r²SCAN", "program": "our DFT code", "energy_above_hull_meV_per_atom": 31, "magnetic_order": "none"}, "notes_on_the_results": {"notes": ["Within 1.5 eV of the Fermi level the density of states, per eV and atom and averaged over about 0.1 eV, is highest (0.38) at −1.20 eV. Within 1.5 eV of the Fermi level it is lowest (0.19) at +1.45 eV."]}, "run_times": {"this_property": ["Our DFT code, r²SCAN single point with density of states (10 atoms, 256 k-points, 1,470-point k-mesh for the density of states): 38 s on 16 vCPUs (AMD EPYC)."]}}